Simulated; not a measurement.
{"formula": "Ge3Si2O(PO4)6", "space_group": "P-31c", "property": "Bader charges", "method": {"name": "r²SCAN, with Bader's analysis of the density", "program": "our DFT code", "known_error": "In our tests on over 100 crystals, our DFT code's and VASP's mean charges of an element differed by 0.01 e in the median, and by about 0.3 e at most, in perchlorates, where our DFT code's match a calculation with all the electrons."}, "notes": ["Sites are numbered by element in the order of the structure's list, and are given only where an element's atoms differ by 0.05 e or more.", "A Bader charge is not an oxidation state: in a salt it's usually smaller, and in an alloy it also counts how the atoms share the space.", "Our own script averages the atoms' charges, and gives any maximum of the density on a bond between two like atoms of a non-metal or metalloid to those atoms.", "The remaining notes are on the crystal's structure and ground state.", "The gap in r²SCAN is typically 20 to 30% too narrow, by our tests."], "values": {"mean_charges_e": {"Ge": 2.74, "Si": 3.37, "P": 3.93, "O": -1.54}, "charges_of_unlike_sites_e": {"Ge1": 2.78, "Ge2": 2.72, "O1": -1.68, "O2": -1.64, "O3": -1.49, "O4": -1.51, "O5": -1.5}, "mean_basin_volumes_Å3": {"Ge": 5.6, "Si": 2.7, "P": 2.7, "O": 15.4}}, "structure": {"cell": {"a": 7.98, "c": 16.496}, "sites": [["Ge", "2c", "1/3", "2/3", 0.25], ["Ge", "4f", "1/3", "2/3", 0.5241], ["Si", "4e", 0, 0, 0.1531], ["P", "12i", 0.0475, 0.3855, 0.3922], ["O", "2a", 0, 0, 0.25], ["O", "12i", 0.0463, 0.207, 0.8828], ["O", "12i", 0.1155, 0.5405, 0.9105], ["O", "12i", 0.1373, 0.4717, 0.311], ["O", "12i", 0.1988, 0.4445, 0.4592]], "relaxed_in": "r²SCAN", "starting_structure": "a measured one from the Crystallography Open Database"}, "ground_state": {"method": "r²SCAN", "program": "our DFT code", "energy_above_hull_meV_per_atom": 0, "magnetic_order": "none"}, "notes_on_the_results": {"notes": ["The basins leave out 7% of the cell, where the density is under 0.001 electrons per bohr³."]}, "run_times": {"this_property": ["Our DFT code, r²SCAN single point with Bader charges (72 atoms, 75 k-points): 54 s on 16 vCPUs (AMD EPYC)."]}}